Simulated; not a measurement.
{"formula": "CaLaRh4Ge4", "space_group": "P4/mmm", "property": "Bader charges", "method": {"name": "r²SCAN, with Bader's analysis of the density", "program": "our DFT code", "known_error": "In our tests on over 100 crystals, our DFT code's and VASP's mean charges of an element differed by 0.01 e in the median, and by about 0.3 e at most, in perchlorates, where our DFT code's match a calculation with all the electrons."}, "notes": ["A Bader charge is not an oxidation state: in a salt it's usually smaller, and in an alloy it also counts how the atoms share the space.", "Our own script averages the atoms' charges, and gives any maximum of the density on a bond between two like atoms of a non-metal or metalloid to those atoms.", "Electrons between the atoms, as in an electride, count as an atom's unless the density has a maximum there."], "structure": {"cell": {"a": 4.166, "c": 10.524}, "sites": [["Ca", "1a", 0, 0, 0], ["La", "1d", 0.5, 0.5, 0.5], ["Rh", "4i", 0, 0.5, 0.2468], ["Ge", "2g", 0, 0, 0.3683], ["Ge", "2h", 0.5, 0.5, 0.1231]], "relaxed_in": "r²SCAN", "starting_structure": "a calculated one, made by putting other elements into a structure from the Materials Project or the Crystallography Open Database and relaxing it with the learned potential PET-OMat"}, "values": {"mean_charges_e": {"Ca": 1.43, "La": 1.58, "Rh": -0.64, "Ge": -0.12}, "mean_basin_volumes_Å3": {"Ca": 13.5, "La": 21.1, "Rh": 19.2, "Ge": 17.8}}, "ground_state": {"method": "r²SCAN", "program": "our DFT code", "energy_above_hull_meV_per_atom": 7, "magnetic_order": "none"}, "run_times": {"this_property": ["Our DFT code, r²SCAN single point with Bader charges (10 atoms, 486 k-points): 37 s on 4 vCPUs (AMD EPYC)."]}}